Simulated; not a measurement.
{"film": "amorphous In–Ga–Zn oxide (In:Ga:Zn = 10:1:1)", "defect": "an oxygen vacancy", "series": "Oxygen vacancies in amorphous In–Ga–Zn oxide (In:Ga:Zn = 10:1:1), from site to site", "method": "Plane-wave PAW DFT in our DFT code, at the one k-point (¼, ¼, ¼) and at the film's own fixed lattice. r²SCAN found the structures, with the middle of a smooth cutoff at 330 eV in the searches and then at 540 eV. HSE06, DD-PBE0 and HISS are single points at those structures, at 510 eV. DD-PBE0 has 1/ε∞ = 0.25 of exact exchange, by the film's calculated ε∞, and HISS is a double range-separated hybrid. An even number of electrons was relaxed without spin, and then tested for a lower magnetic state in r²SCAN, but in the hybrids only at saddles with a narrow gap. \"HSE06, relaxed\" is no single point, but has each structure converged again in HSE06. At each charge DFT relaxed starting structures about the site, and for a full shell that stayed there a learned potential proposed more. The lowest form at the site was taken, which needn't be the lowest in the cell. Where hops were searched, it then settled, step by step, into any lower minimum that it reaches with its electrons kept, either over less than 0.2 eV or, if that minimum is no hop away, by a way no higher than its lowest hop. Values are for the settled form unless they say otherwise. A vacancy lies at that O site of the perfect film which is left over when all O are matched to those by the least movement, so it can move while trapped electrons stay on some of the same metals. An ionised one often settles at another site, and its main level then includes that move. Annealing, which wasn't done, would let an ionised one find lower sites and the glass close up further about it, and so raise its levels. A formation energy has the Fermi level at the conduction edge, counts O from ½O₂ and H from ½H₂ at rest, and has Kumagai and Oba's correction for a charge's images. A level (q/q′) is the Fermi level at which those charges tie. Levels are counted from the same method's conduction edge in the perfect cell, with its atoms at rest, so a negative one is in the gap and a positive one in the band. That edge is at Γ, from a 2×2×2 mesh. Electrons that spread over more than a quarter of the atoms are the band's, and give no value. Atoms' shares and charges, lengths and harmonic wavenumbers are r²SCAN's. A free energy adds the ideal gas and three modes for each atom that comes or goes, and no other change in the film's vibrations or edges. To see whether the glass itself had relaxed, each full shell's form was undone, with any missing O put back in the best of up to 25 holes. A form one hop away wasn't, and may include such a gain. It's the end of one of the lowest few hops, and others may end lower. In, Ga and Zn count as bonded to O within 2.65, 2.35 and 2.5 Å, and to H within 2.45, 2.2 and 2.25. A bond to O is broken or made if it passes that by 0.15 Å on both sides. Coordinates are in Å from the O, the vacant site, the H or the middle of two H.", "film's_making": "The film is modelled by 7 cubic, periodic and stoichiometric cells of 177 atoms, with no surface and no hydrogen of their own. A learned potential cooled each from a melt, at 30 K/ps from 1,900 to 700 K, at no pressure. Most compositions were cooled more slowly, but those like this one then tend to crystallise. 1 more of this film's cells was dropped for beginning to crystallise. r²SCAN relaxed the cells to zero pressure, though a cube keeps a shear stress of about 1 GPa, and aged them: it put a vacancy (neutral, and +2) or a proton at each O, or a hydride beside each metal atom, relaxed, undid that and relaxed again, and kept any form that was over 0.04 eV lower with no O–O or metal–metal bond. A wider search can still find lower ones. A sputtered or ALD film isn't made so, and its structure may differ.", "known_errors": "At 34 sites r²SCAN's search was repeated with twice the effort and another seed. Of their 60 forms, 49 kept their energy within 0.05 eV. Seven came out lower, by up to 0.4 eV (about 30% of r²SCAN's gap), and four higher, by up to 0.75. Forms in five compositions were relaxed again in cells eight times as large, in r²SCAN at the lower cutoff and with no new search. Some bare vacancies then gave their electrons to the band, and fell by 0.4 to 1.5 eV (30% of r²SCAN's gap or more), so the small cell can hold forms that a film wouldn't. They were all three neutral ones whose filled level lay within 0.3 eV of the conduction edge, three of 13 from there to 0.7, and seven of nine at +1 within 0.6, but none of 13 deeper forms. With electrons kept at the defect, 39 levels moved by 0.05 eV (root mean square; 4% of that gap), and 81 formation energies by 0.06, but 20 others, in which more than five atoms move over 0.5 Å, by 0.18 (15%). At the same structures, 16 r²SCAN levels differed in VASP by 0.04 eV, and 40 formation energies by 0.07 (root mean squares; 3 and 5% of the gap). From each method's conduction edge, 29 levels lay on average 0.57 eV higher in r²SCAN than in the RPA with G₀W₀'s edge, and 0.40 higher in HSE06 (19 and 14% of G₀W₀'s gap). DD-PBE0's and HISS's differed from the RPA's by 2 and 5% of it (root mean squares), though their gaps are 17% wider. Where the ionised vacancy barely stays at its site, how far it settles depends on the search. ", "lab_check": "We found no measured thermodynamic level or formation energy of this defect in an amorphous film, so those and their trends with composition are unchecked. In crystalline ZnO, each method makes the vacancy deep, with no stable +1 charge, as is observed. Its filled level's depth there was 32% (1.0 eV) less than its absorption peak's energy in HSE06, which misses our bar of 0.8 eV, and 9 to 11% less in DD-PBE0 and HISS. With no bar set, 53 neutral vacancies' filled levels in amorphous InGaZnO₄ were compared with the mean optical depths of states in two sorts of transistor, which were put down to vacancies only by comparison with DFT. On average HSE06's were 17 and 31% too shallow, DD-PBE0's 36 and 13% too deep, and HISS's within 15%. HSE06's gap of amorphous InGaZnO₄ is 21% under measured ones, and DD-PBE0's and HISS's are 8 to 9% over.", "cell": {"atoms": "In60 Ga6 Zn6 O105", "side_Å": 13.24, "film's_density_g/cm³": 6.57}, "site": "cell 3, site 114 (In3), an O that was chosen at random, apart from its cell's others", "that_O_in_the_perfect_film": {"its_metals_(and_how_many_O_each_has)": "In at 2.06 Å (5 O), In at 2.08 Å (6 O), In at 2.18 Å (5 O)", "Bader_charge_e": -1.27, "electron's_potential_energy_over_the_mean_at_O_eV": 0.06, "atoms_within_3.5_Å_xyz": "O 0.00 0.00 0.00; In -1.41 1.46 -0.36; In -0.22 -2.03 -0.38; In 2.09 0.35 -0.50; O 1.55 -1.18 -1.95; O 1.61 2.26 0.29; O -2.20 -1.71 -1.19; O -0.79 1.60 -2.55; In 0.34 0.01 -3.19; O -1.49 2.19 1.89; O -0.39 -0.44 3.21; O -1.47 -2.63 1.38; O 1.14 -2.98 1.08; In 0.09 1.54 3.05; O 2.02 1.46 -2.35; O 3.32 -0.78 0.66"}, "cell's_gap_eV": {"r²SCAN": 0.88, "HSE06": 1.93, "DD-PBE0": 2.62, "HISS": 2.84, "HSE06, relaxed": 2.02}, "calculated_static_permittivity_in_the_correction": 14.6, "charges": [{"charge": "+2", "starting_structures": "26, of which 12 went to another place or bonding", "has_settled_at_another_O_site": {"its_metals_(and_how_many_O_each_has)": "In at 2.10 Å (5 O), In at 2.18 Å (5 O), In at 2.18 Å (5 O), In at 2.52 Å (6 O)", "Bader_charge_e": -1.29, "electron's_potential_energy_over_the_mean_at_O_eV": 0.08}, "from_the_chosen_site_Å": 2.76, "film's_change": {"furthest_move": "O by 2.11 Å", "move_over_0.5_Å": "4 O and 1 In", "bonds_broken": "2 In–O, 1 Ga–O and 1 Zn–O", "bonds_made": "2 In–O"}, "atoms_within_3.5_Å_xyz": "O 1.42 -1.20 0.40; O -1.34 1.04 1.21; In -1.27 1.23 -1.12; In 0.80 1.59 1.45; O 0.51 2.41 -0.42; In -1.94 -0.94 1.64; O -1.19 -2.47 0.48; In 2.33 -1.07 -1.44; O -2.50 -0.35 -1.66; O 0.32 -1.79 -2.41; In -1.58 -2.26 -1.54; O 1.82 0.41 2.71; O -0.41 1.30 -3.00; In 0.67 -2.85 1.54; O 2.10 0.64 -2.66", "formation_energy_eV": {"r²SCAN": 1.45, "HSE06": 1.67, "DD-PBE0": 2.28, "HISS": 2.82, "HSE06, relaxed": 1.75}, "of_which_the_images'_correction_in_r²SCAN_eV": 0.29, "formation_energy_at_the_chosen_site,_before_it_settles_eV": {"r²SCAN": 2.94, "HSE06": 3.2, "DD-PBE0": 3.82, "HISS": 4.48, "HSE06, relaxed": 3.27}}, {"charge": "+1", "starting_structures": "3, of which 3 gave electrons to the conduction band", "no_form": "r²SCAN found none here, and the hybrids weren't tried."}, {"charge": "0", "starting_structures": "31, of which 18 gave electrons to the conduction band", "trapped_electrons": {"of_the_highest_filled_level": "In with 4 O has 24% (and gains 0.66 e), In with 5 O has 14% (and gains 0.37 e)", "closest_of_those_metals": "In–In at 3.20 Å, against 3.69 in the perfect film"}, "film's_change": {"furthest_move": "In by 0.86 Å", "move_over_0.5_Å": "1 In and 1 O", "bonds_broken": "1 In–O", "bonds_made": "2 In–O"}, "atoms_within_3.5_Å_xyz": "In -1.27 1.24 -0.22; In -0.18 -1.76 -0.34; O 1.68 1.97 0.21; O 1.62 -1.03 -1.78; In 2.91 0.46 -0.74; O -2.21 -1.77 -1.23; O -0.66 1.65 -2.60; In 0.40 0.00 -3.16; O -1.45 -2.53 1.38; O -0.39 -0.44 3.22; O 1.12 -2.89 1.09; O -1.47 2.19 1.97; O -0.77 3.36 -0.45", "trapped_electrons'_Kohn–Sham_level_eV": {"r²SCAN": -0.31, "HSE06": -0.75, "DD-PBE0": -1.39, "HISS": -1.17, "HSE06, relaxed": -1.01}, "formation_energy_eV": {"r²SCAN": 3.11, "HSE06": 3.01, "DD-PBE0": 3.03, "HISS": 3.57, "HSE06, relaxed": 3.02}}], "level_(+2/0)_from_the_conduction_edge_eV": {"r²SCAN": 0.83, "HSE06": 0.67, "DD-PBE0": 0.38, "HISS": 0.38, "HSE06, relaxed": 0.63}, "stable_charge_at_the_conduction_edge,_before_any_hop": {"r²SCAN": "+2", "HSE06": "+2", "DD-PBE0": "+2", "HISS": "+2", "HSE06, relaxed": "+2"}, "those_methods_agree_on_it": true, "levels_with_every_charge_at_the_chosen_site_eV": {"(+2/0)": {"r²SCAN": 0.08, "HSE06": -0.09, "DD-PBE0": -0.39, "HISS": -0.46, "HSE06, relaxed": -0.13}}, "repeats": [{"method": "r²SCAN in VASP 6.6.1, with its usual PAW potentials (In_d, Ga_d, Zn, O and H), at 600 eV and at the same k-point and structures. Where a filled level lies within 0.5 eV of the conduction edge, the lower of a singlet and a triplet is taken. A charged cell's PBEsol start warns of BRMIX, as it begins from neutral atoms. The gases, the alignment, the gap and the edge are VASP's own, the last two from a run at Γ alone.", "cell's_gap_eV": 0.85, "formation_energy_by_charge_eV": {"+2": 1.53, "0": 3.09}, "level_(+2/0)_from_the_conduction_edge_eV": 0.78}], "notes": ["At charge 0, r²SCAN's search found a way under 0.2 eV high on which it gives electrons to the conduction band."], "note_on_the_runs": "A run of rough relaxations has up to four, with the time of all and the steps of the longest.", "run_times": ["rough r²SCAN relaxations of a search, in our DFT code, 41 runs (176 to 177 atoms): 60 to 997 s each on 8 vCPUs (AMD EPYC, Intel Xeon).", "relaxations with a learned potential, and not DFT, 2 runs (176 atoms): 7 to 8 s each on one shared H100.", "r²SCAN relaxation and single point, in our DFT code, 5 runs (176 to 177 atoms): 171 to 324 s each on 8 vCPUs (AMD EPYC, Intel Xeon).", "single points in HSE06, DD-PBE0, HISS, with the search for lower states, in our DFT code, 4 runs (176 to 177 atoms): 38 to 41 s each on one H200.", "HSE06 relaxation and single point, in our DFT code, 4 runs (176 to 177 atoms): 20 to 21 s each on one H200.", "rough r²SCAN relaxations of a search, in our DFT code (176 atoms): 523 s on 4 vCPUs (Intel Xeon).", "the molecule O₂ in each method, in our DFT code (2 atoms): 82 s on one H200.", "r²SCAN force constants by finite differences, in our DFT code (177 atoms): 240 s on 8 vCPUs (AMD EPYC).", "single points in r²SCAN, HSE06, DD-PBE0, HISS, with the search for lower states, in our DFT code (177 atoms): 129 s on one H200.", "single points in HSE06, with the search for lower states, in our DFT code (177 atoms): 39 s on one H200."]}